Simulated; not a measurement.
{"formula": "Al2SnTe", "space_group": "I-42d", "property": "surface energy and band edges", "of": {"face": "(1 1 0)", "termination": "Al2SnTe, with Al2SnTe at 2.20 Å beneath it as cut"}, "method": {"name": "r²SCAN+rVV10 on a slab, with HSE06 for the band edges that are marked so", "program": "dft", "known_error": "In our tests on ten faces, ionisation energies were on average 0.4 eV off in HSE06 and 0.8 in r²SCAN, and up to 1.1 and 1.7 too low (MgO), and seven faces' affinities 0.3 and 0.4 eV off on average, and up to 0.9 and 1.2; the surface energy is untested."}, "notes": ["The band edges are the crystal's own, and leave out the face's states in the gap.", "The cut breaks 3.7 Al–Sn (2.63 Å) and 3.7 Al–Te (2.75 Å) bonds per nm², for the two new faces together.", "The slab is bare and stoichiometric. A learned potential (PET-OMat) chose its cut and starting positions, from which r²SCAN+rVV10 relaxed it, with its middle held. A reconstruction may have been missed.", "The remaining notes are on the crystal's structure and ground state.", "The gap in r²SCAN+rVV10 is typically 20 to 30% too narrow, by our tests.", "With spin–orbit coupling a gap in r²SCAN+rVV10 is usually too narrow, so it needn't be nearer the real one than the gap without."], "structure": {"cell": {"a": 6.21, "c": 12.451}, "sites": [["Al", "8d", 0.2336, 0.25, 0.125], ["Sn", "4a", 0, 0, 0], ["Te", "4b", 0, 0, 0.5]], "relaxed_in": "r²SCAN+rVV10", "starting_structure": "a calculated one from the Alexandria database", "slab": {"atoms": 40, "thickness_A": 22.0, "surface_cell": {"a": 7.62, "b": 7.62, "gamma": 109.6}}}, "values": {"surface_energy_J_per_m2": 0.68, "ionisation_energy_eV": 4.9, "electron_affinity_eV": 3.56, "ionisation_energy_hse06_eV": 5.02, "electron_affinity_hse06_eV": 3.38, "gap_at_face_eV": 0.74, "empty_surface_states_below_conduction_bottom_eV": 0.6, "tensile_surface_stress_averaged_over_directions_N_per_m": 0.7, "outer_atoms_move_out_from_slab_middle_A": {"Al": {"least": -0.64, "greatest": -0.49}, "Sn": 0.51, "Te": 0.05}}, "ground_state": {"method": "r²SCAN+rVV10", "program": "dft", "energy_above_hull_meV_per_atom": 82, "magnetic_order": "none"}, "notes_on_the_results": {"notes": ["The values leave out spin–orbit coupling, which takes the crystal's gap from 1.34 to 1.17 eV, and can move both band edges."]}, "run_times": {"this_property": ["The learned potential PET-OMat, first guess at the structure, which DFT may not use (8 atoms): 7 s on 4 vCPUs (Intel Xeon).", "The learned potential PET-OMat, screening and relaxations of candidate slabs, 3 runs (at most 128 atoms): from 52 s (1 face) to 5.0 min (13 faces) on 16 vCPUs (AMD EPYC), summing to 7.2 min.", "r²SCAN+rVV10 relaxation in a fixed cell (24 atoms, 9 k-points, cell with vacuum, 5 steps): 2.5 min on 4 vCPUs (Intel Xeon Platinum 8175M).", "r²SCAN+rVV10 single point, 2 runs: 7 s (8 atoms, 128 k-points) and 76 s (24 atoms, 16 k-points, cell with vacuum) on 4 vCPUs.", "r²SCAN+rVV10 relaxation in a fixed cell, 7 runs (cell with vacuum): from 22 s (24 atoms, 9 k-points, 7 steps) to 63 s (64 atoms, 8 k-points, 5 steps) on 16 vCPUs (AMD EPYC), summing to 5.2 min.", "r²SCAN+rVV10 single point, 17 runs: from 10 s (24 atoms, 9 k-points, cell with vacuum) to 3.4 min (64 atoms, 40 k-points, cell with vacuum) on 16 vCPUs (AMD EPYC), summing to 13 min.", "r²SCAN+rVV10 single point, 5 runs: from 10 s (8 atoms, 60 k-points) to 36 s (16 atoms, 105 k-points) on 4 vCPUs (AMD EPYC), summing to 1.8 min.", "r²SCAN+rVV10 single point with band energies, 4 runs (cell with vacuum): from 46 s (32 atoms, 25 k-points, bands at 16 k-points) to 2.5 min (64 atoms, 15 k-points, bands at 14 k-points) on 16 vCPUs (AMD EPYC), summing to 6.1 min.", "r²SCAN+rVV10 single point with band energies, 2 runs (8 atoms, bands at 1 k-point): 6 s (75 k-points) and 6 s (32 k-points) on 4 vCPUs (AMD EPYC).", "HSE06 single point with band energies (8 atoms, 75 k-points, bands at 5 k-points): 35 s on 16 vCPUs (AMD EPYC).", "HSE06 single point, 4 runs (cell with vacuum): from 49 s (24 atoms, 9 k-points) to 2.5 min (48 atoms, 6 k-points) on 16 vCPUs (AMD EPYC), summing to 6.7 min.", "Together these used 11 vCPU-hours.", "These runs were for 5 cuts of its faces together."]}}